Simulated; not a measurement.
{"material": "amorphous SiO₂/largely crystalline HfO₂ with an oxide layer of 50% Lu and 50% Nb, at 3.6×10¹⁴ cations/cm²", "family": "thinner and thicker dipole layers between amorphous silica and largely crystalline hafnia", "design": {"dopant": "Lu", "codopant": "Nb", "share": 50, "cations": 4}, "added_cations_1e14_per_cm2": {"Lu": 1.81, "Nb": 1.81}, "method": "Learned potentials made this structure. NEP89 quenched the two films, and PET-MAD relaxed them, and then, with every mass set to 25 u, melted the middle of the stack at 5000 K, held it at 3200 K for 4.5 ps, cooled it to 1400 K in 9 ps and then to 100 K, and relaxed it. r²SCAN at 500 eV (PAW, Γ point, dipole correction) then relaxed it for up to 12 steps, towards 0.12 eV/Å. Atoms tagged 0 stayed where the potentials put them, and those tagged 2 moved as one body. The undoped stacks' and crystalline oxides' values were calculated beforehand in the DFT code, with the same PAW files. A threshold shift is the vacuum step of a blank, which is the same stack with a layer of HfO₂, less this stack's. The blank's layer has as many cations as this one. What HSE06 adds to the blank is taken from a blank with eight. No cell was tested for whether bonds still join the silica to the hafnia.", "check_against_measurements": "At this dose the method failed its check. With La, Al and Y, mean shifts from the blank were 0.165 V off, where predicting no shift gives 0.166, though the three came out in the measured order. From the stack with no layer, which wasn't the check's zero, they were 0.05 V off. The measured values were interpolated or scaled from other doses, and the other elements and quantities are unchecked at this one. No measured shift was compared for Lu. No measured shift was compared for Nb.", "limits": "There is no silicon channel, gate metal or fixed charge, and the layer was put at the interface by hand. The potentials have no explicit long-range electrostatics. PET-MAD's energies favour large dipoles more than r²SCAN's do, so it probably exaggerates differences between layers. The slab's free faces can set its gap. The melt's height is fixed by an assumed volume for each oxide, which the added thickness mostly repeats.", "note": "This is one small glass. Its step scatters from glass to glass by 0.6 to 1.2 V, depending on the layer, so only the mean of many is a prediction. A state's shares are as the DFT code divides it among the atoms, and another division would give other shares.", "zero_of_the_shifts": "The blank only adds HfO₂ to HfO₂, which should shift nothing, yet its vacuum step lies 0.21 ± 0.05 V from that of the stack with no layer, for an unknown cause. So the zero of these shifts is unsure by about that much, and those from the blank were mostly more negative than the measured ones. This layer's mean shift is negative from the blank and positive from the stack with no layer, so the calculation doesn't show which way it moves a threshold.", "threshold_shift_of_all_cells_V": {"mean": -0.045, "standard_error": 0.076, "cells": 127, "mean_from_the_stack_with_no_layer": 0.175}, "r2SCAN": {"vacuum_step_hafnia_less_silica_eV": -2.07, "slab_gap_eV": 3.951, "highest_filled_state_shares": {"Si": 0.04, "O": 0.89, "Hf": 0.0, "Lu": 0.07, "Nb": 0.0}, "lowest_empty_state_shares": {"Si": 0.01, "O": 0.35, "Hf": 0.11, "Lu": 0.01, "Nb": 0.52}, "threshold_shift_V": 0.246, "largest_force_left_eV_per_angstrom": 0.1, "dopants": {"Lu": {"effective_coordination_number": 4.91, "oxygen_bond_angstrom": 2.179, "share_of_its_oxygens_on_Si": 0.5, "share_of_its_oxygens_on_Hf": 0.6}, "Nb": {"effective_coordination_number": 3.88, "oxygen_bond_angstrom": 1.85, "share_of_its_oxygens_on_Si": 0.38, "share_of_its_oxygens_on_Hf": 0.62}}, "Si_O_Si_bridges": 43, "oxygens_on_one_Si": 11, "O_O_bonds": 0}, "structure_from_the_learned_potentials": {"cell_angstrom": [10.5, 10.5, 28.0], "elements": "Si O Si O O O O O O Si O O Si O O O Si O O O Si O O O Si O O O O O Si O Si Si Si Si Si Si O O O O O Si Si O O O Si O O Si O Si Si O O Si O Si O O O O Si O O O O O Si O O Hf O O O O O O O O Hf Hf O Hf O O Hf O O O O O O O O O Hf Hf Hf Hf Hf Hf Hf O Hf O O O O O Hf Hf Hf Hf O O O Hf O O O Hf O O O Hf O O O O O Hf Hf O O O O Hf O Hf O O O Lu O O O O Nb O O O Nb Lu", "tags": "001010011000010001111111000001010000111000110110110101100110010001101110211221221112112121212112221212111221111211212211222211222212122112121221111111111111", "positions_angstrom": [[4.132, 8.754, 5.928], [2.688, 8.373, 5.227], [9.199, 9.603, 12.592], [7.721, 10.191, 6.29], [8.718, 8.136, 12.125], [3.812, 10.216, 6.536], [1.936, 1.716, 6.047], [4.058, 2.583, 10.264], [1.093, 6.978, 12.064], [5.612, 3.394, 6.64], [0.353, 2.418, 8.137], [10.269, 0.332, 6.643], [8.254, 7.881, 8.464], [9.433, 2.701, 10.311], [8.756, 3.938, 7.899], [3.432, 5.638, 8.347], [9.342, 2.672, 8.73], [1.968, 1.014, 10.754], [1.179, 4.364, 11.816], [5.287, 4.836, 10.698], [3.824, 9.064, 11.004], [4.811, 6.004, 13.308], [8.376, 2.609, 12.634], [1.324, 6.119, 9.72], [0.407, 1.832, 6.598], [3.043, 1.366, 8.316], [9.001, 9.326, 8.447], [4.945, 4.82, 6.217], [0.233, 7.231, 5.548], [0.322, 9.652, 12.692], [9.237, 6.753, 5.987], [3.423, 7.83, 9.988], [8.638, 3.799, 6.272], [2.546, 6.866, 8.972], [3.883, 5.871, 6.792], [1.753, 7.31, 6.074], [0.668, 5.678, 11.123], [6.794, 2.478, 12.298], [4.244, 10.373, 10.13], [9.83, 2.774, 5.771], [2.514, 5.866, 5.896], [5.71, 3.415, 8.245], [0.302, 1.646, 12.36], [1.515, 0.265, 12.188], [7.04, 8.724, 6.071], [6.59, 2.569, 10.668], [2.578, 9.436, 11.941], [8.46, 1.379, 8.252], [5.408, 3.405, 9.887], [8.809, 0.266, 11.504], [4.424, 7.41, 6.817], [8.303, 6.795, 11.312], [5.634, 8.903, 5.266], [5.736, 5.203, 12.268], [9.378, 1.809, 11.653], [9.16, 6.843, 7.61], [8.917, 5.226, 5.559], [3.314, 1.199, 9.881], [7.802, 7.317, 9.874], [3.354, 1.25, 6.748], [6.888, 8.104, 7.592], [9.547, 5.797, 11.074], [7.098, 3.296, 5.975], [4.581, 2.198, 6.236], [8.854, 0.055, 7.402], [3.086, 1.373, 16.106], [6.372, 0.998, 12.852], [1.863, 7.658, 7.694], [7.13, 6.051, 12.1], [8.442, 9.805, 14.046], [3.991, 2.688, 15.531], [8.114, 7.74, 5.324], [9.148, 1.604, 22.719], [6.768, 1.858, 17.22], [8.407, 5.144, 19.005], [6.339, 1.601, 22.769], [9.149, 5.106, 22.717], [2.624, 8.568, 19.147], [1.409, 3.352, 20.958], [3.904, 8.602, 22.72], [5.426, 6.91, 17.134], [2.91, 6.449, 16.683], [9.45, 9.235, 15.883], [10.443, 10.351, 22.346], [5.545, 2.366, 15.73], [3.831, 3.348, 18.691], [3.899, 1.609, 22.715], [5.15, 8.561, 18.922], [7.777, 1.603, 21.246], [2.848, 1.553, 18.876], [3.94, 6.852, 20.76], [3.416, 9.306, 16.79], [9.155, 8.604, 22.72], [1.474, 5.475, 14.536], [10.164, 8.892, 17.853], [3.896, 5.106, 22.721], [6.338, 5.102, 22.77], [3.934, 3.359, 20.76], [2.596, 10.107, 15.139], [5.193, 6.853, 22.346], [6.466, 8.686, 17.338], [2.528, 5.104, 21.244], [9.322, 3.324, 18.598], [9.157, 6.976, 18.373], [3.789, 7.035, 18.466], [6.659, 3.353, 20.956], [10.446, 6.853, 22.342], [10.425, 1.33, 18.398], [7.854, 8.628, 19.081], [5.65, 0.139, 17.644], [7.958, 1.63, 19.128], [9.185, 3.352, 20.762], [1.493, 5.003, 16.599], [1.244, 1.859, 16.981], [7.776, 5.103, 21.246], [3.89, 10.129, 18.552], [9.188, 10.351, 20.762], [1.09, 5.103, 22.767], [8.398, 2.977, 16.939], [9.128, 10.372, 18.723], [1.089, 1.602, 22.773], [6.346, 8.604, 22.772], [6.663, 10.352, 20.954], [5.189, 3.353, 22.344], [0.894, 3.168, 15.55], [2.172, 0.882, 13.559], [6.664, 6.854, 20.959], [5.196, 10.351, 22.344], [1.412, 10.353, 20.958], [3.939, 10.35, 20.763], [8.084, 10.434, 16.907], [9.189, 6.854, 20.76], [0.807, 3.626, 18.045], [2.532, 8.604, 21.246], [2.525, 1.603, 21.247], [0.07, 6.103, 17.364], [3.051, 5.174, 19.082], [1.415, 6.855, 20.952], [8.214, 7.69, 16.695], [10.439, 3.352, 22.346], [6.049, 8.614, 15.116], [7.781, 8.603, 21.247], [1.096, 8.601, 22.769], [0.683, 0.069, 15.923], [5.129, 8.848, 12.067], [1.57, 3.137, 13.457], [3.521, 3.258, 14.15], [2.827, 8.159, 14.378], [5.662, 3.025, 18.384], [3.354, 3.708, 16.736], [5.903, 9.788, 13.549], [10.408, 7.849, 14.79], [6.058, 3.745, 12.946], [4.453, 10.45, 14.283], [1.314, 7.173, 13.858], [4.518, 6.955, 15.167]]}, "structure_after_r2SCAN": {"cell_angstrom": [10.5, 10.5, 28.0], "elements": "Si O Si O O O O O O Si O O Si O O O Si O O O Si O O O Si O O O O O Si O Si Si Si Si Si Si O O O O O Si Si O O O Si O O Si O Si Si O O Si O Si O O O O Si O O O O O Si O O Hf O O O O O O O O Hf Hf O Hf O O Hf O O O O O O O O O Hf Hf Hf Hf Hf Hf Hf O Hf O O O O O Hf Hf Hf Hf O O O Hf O O O Hf O O O Hf O O O O O Hf Hf O O O O Hf O Hf O O O Lu O O O O Nb O O O Nb Lu", "tags": "001010011000010001111111000001010000111000110110110101100110010001101110211221221112112121212112221212111221111211212211222211222212122112121221111111111111", "positions_angstrom": [[4.132, 8.754, 5.928], [2.688, 8.373, 5.227], [9.238, 9.596, 12.502], [7.721, 10.191, 6.29], [8.765, 8.119, 12.078], [3.812, 10.216, 6.536], [1.936, 1.716, 6.047], [4.117, 2.551, 10.283], [1.052, 6.986, 11.98], [5.612, 3.394, 6.64], [0.353, 2.418, 8.137], [10.269, 0.332, 6.643], [8.254, 7.881, 8.464], [9.46, 2.719, 10.307], [8.756, 3.938, 7.899], [3.432, 5.638, 8.347], [9.342, 2.672, 8.73], [1.994, 1.015, 10.731], [1.158, 4.358, 11.739], [5.289, 4.845, 10.682], [3.858, 9.054, 10.966], [4.799, 6.01, 13.249], [8.413, 2.568, 12.624], [1.302, 6.109, 9.664], [0.407, 1.832, 6.598], [3.043, 1.366, 8.316], [9.001, 9.326, 8.447], [4.945, 4.82, 6.217], [0.233, 7.231, 5.548], [0.362, 9.629, 12.635], [9.237, 6.753, 5.987], [3.431, 7.804, 9.99], [8.638, 3.799, 6.272], [2.546, 6.866, 8.972], [3.883, 5.871, 6.792], [1.753, 7.31, 6.074], [0.642, 5.672, 11.058], [6.838, 2.512, 12.241], [4.257, 10.353, 10.076], [9.83, 2.774, 5.771], [2.514, 5.866, 5.896], [5.71, 3.415, 8.245], [0.319, 1.614, 12.336], [1.554, 0.252, 12.145], [7.04, 8.724, 6.071], [6.667, 2.64, 10.618], [2.622, 9.429, 11.916], [8.46, 1.379, 8.252], [5.428, 3.417, 9.871], [8.863, 0.248, 11.402], [4.424, 7.41, 6.817], [8.304, 6.784, 11.282], [5.634, 8.903, 5.266], [5.753, 5.209, 12.239], [9.404, 1.79, 11.616], [9.16, 6.843, 7.61], [8.917, 5.226, 5.559], [3.347, 1.194, 9.866], [7.778, 7.321, 9.865], [3.354, 1.25, 6.748], [6.888, 8.104, 7.592], [9.522, 5.766, 11.016], [7.098, 3.296, 5.975], [4.581, 2.198, 6.236], [8.854, 0.055, 7.402], [3.197, 1.402, 16.029], [6.374, 1.023, 12.713], [1.863, 7.658, 7.694], [7.141, 6.067, 12.102], [8.471, 9.86, 13.937], [4.041, 2.737, 15.405], [8.114, 7.74, 5.324], [9.192, 1.78, 22.566], [6.844, 2.014, 17.076], [8.431, 5.296, 18.877], [6.383, 1.777, 22.616], [9.193, 5.282, 22.564], [2.652, 8.773, 19.005], [1.453, 3.528, 20.804], [3.949, 8.778, 22.567], [5.472, 7.026, 17.063], [2.952, 6.52, 16.547], [9.528, 9.354, 15.759], [10.488, 10.527, 22.193], [5.608, 2.478, 15.591], [3.901, 3.525, 18.545], [3.944, 1.785, 22.562], [5.2, 8.726, 18.821], [7.821, 1.779, 21.093], [2.912, 1.721, 18.738], [3.984, 7.028, 20.607], [3.597, 9.292, 16.689], [9.199, 8.78, 22.566], [1.475, 5.548, 14.417], [10.207, 9.021, 17.748], [3.94, 5.282, 22.568], [6.382, 5.278, 22.617], [3.978, 3.535, 20.607], [2.694, 10.136, 15.066], [5.238, 7.029, 22.193], [6.499, 8.813, 17.208], [2.572, 5.28, 21.091], [9.378, 3.49, 18.444], [9.2, 7.118, 18.236], [3.803, 7.231, 18.308], [6.704, 3.529, 20.803], [10.49, 7.029, 22.188], [10.472, 1.474, 18.281], [7.888, 8.797, 18.944], [5.735, 0.29, 17.515], [8.001, 1.799, 18.973], [9.23, 3.528, 20.609], [1.525, 5.1, 16.465], [1.337, 1.948, 16.898], [7.82, 5.279, 21.092], [3.98, 10.295, 18.414], [9.232, 10.527, 20.609], [1.134, 5.279, 22.614], [8.457, 3.156, 16.789], [9.165, 10.525, 18.566], [1.133, 1.778, 22.62], [6.39, 8.78, 22.618], [6.707, 10.528, 20.801], [5.233, 3.529, 22.191], [0.944, 3.214, 15.451], [2.207, 0.88, 13.51], [6.708, 7.03, 20.806], [5.24, 10.527, 22.191], [1.457, 10.529, 20.804], [3.983, 10.526, 20.61], [8.161, 10.598, 16.744], [9.233, 7.03, 20.606], [0.872, 3.744, 17.921], [2.576, 8.78, 21.093], [2.569, 1.779, 21.094], [0.113, 6.206, 17.258], [3.095, 5.344, 18.931], [1.459, 7.031, 20.799], [8.258, 7.824, 16.581], [10.484, 3.528, 22.193], [6.107, 8.671, 15.015], [7.825, 8.779, 21.094], [1.14, 8.777, 22.616], [0.784, 0.127, 15.859], [5.178, 8.837, 11.996], [1.587, 3.137, 13.368], [3.553, 3.256, 14.011], [2.848, 8.2, 14.308], [5.724, 3.189, 18.225], [3.379, 3.772, 16.588], [5.971, 9.819, 13.437], [10.418, 7.902, 14.726], [6.119, 3.767, 12.926], [4.518, 10.487, 14.173], [1.316, 7.253, 13.756], [4.573, 7.019, 15.078]]}, "run_times": ["melt and quench of 2 cells with the learned potential PET-MAD, 64 runs (156 atoms): 2,317 to 8,830 s each on 4 vCPUs (AMD EPYC, Intel Xeon).", "r²SCAN relaxation, 128 runs (156 atoms): 82 to 700 s each on 16 vCPUs (AMD EPYC, Intel Xeon).", "HSE06 single point, 4 runs (156 atoms): 394 to 645 s each on 16 vCPUs (AMD EPYC, Intel Xeon)."]}